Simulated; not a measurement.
{"formula": "Sb4As2Se3", "space_group": "C2/m", "property": "electronic permittivity and Born charges", "method": {"name": "HSE06 perturbation theory, with the ions held, on the structure from r²SCAN+rVV10", "program": "dft", "known_error": "In our tests of HSE06 on 19 crystals without moments, the electronic permittivity was typically 2% from the measured one, and at worst 35% too low."}, "notes": ["HSE06, or a U, can also open a gap in a crystal that is really a metal, and an insulator's response then doesn't apply to it.", "The structure's stability wasn't tested in HSE06."], "caution": "Some of these results are doubtful; see the notes after them.", "structure": {"cell": {"a": 14.017, "b": 3.977, "c": 10.52, "beta": 121.88}, "sites": [["Sb", "4i", 0.184, 0, 0.32], ["Sb", "4i", 0.3969, 0, 0.1053], ["As", "4i", 0.4042, 0, 0.5988], ["Se", "2a", 0, 0, 0], ["Se", "4i", 0.1896, 0, 0.8053]], "relaxed_in": "r²SCAN+rVV10", "starting_structure": "a calculated one from the Alexandria database"}, "values": {"electronic_permittivity": null, "refractive_index": null, "principal_refractive_indices": null, "birefringence": null, "reflectance_below_the_gap": null, "electronic_polarisability_Å3_per_formula_unit": null, "electronic_permittivity_tensor": null, "born_charges_e": null}, "ground_state": {"method": "r²SCAN+rVV10", "program": "dft", "energy_above_hull_meV_per_atom": 76, "magnetic_order": "none"}, "notes_on_the_results": {"notes": ["The numbers that follow are only as calculated, and are too unsure to count as results. The response to a field didn't converge with the k-points of our usual mesh, and no finer one was run.", "Electronic permittivity ε∞, with the ions held: 22.63 along b, and from 22.36 to 66.93 in the plane of a and c, with a mean of 37.30. Well below the gap and above the vibrations, the mean gives a refractive index of 6.108, and the birefringence is 3.453.", "Born charges in e, as means over directions: Sb1 +6.50 (principal values +2.65, +3.06 and +13.80), Sb2 +9.14 (principal values +4.62, +8.18 and +14.63), As −5.36 (principal values −12.05, −2.67 and −1.36), Se1 −9.43 (principal values −16.37, −6.27 and −5.64), Se2 −5.57 (principal values −8.66, −5.43 and −2.61).", "The crystal has no gap in r²SCAN+rVV10, and a separate run found one of 0.07 eV in HSE06. Band gap in HSE06, with spin–orbit coupling: none, or under 0.05 eV, against 0.07 eV without it.", "Where the gap without exact exchange is narrow or closed, as it is here, HSE06's electronic permittivity can be far off.", "The remaining notes are on the crystal's structure and ground state.", "The crystal's relaxation moved far from the starting structure.", "The ground state's bands, in r²SCAN+rVV10, touch or overlap only slightly, and that functional can close a real gap."]}, "run_times": {"this_property": ["HSE06 single point (9 atoms, 36 k-points): 21 s on 16 vCPUs (AMD EPYC).", "HSE06 DFPT permittivity and Born charges with their ground state (9 atoms, 36 k-points): 20 min on 32 vCPUs (AMD EPYC).", "Together these used 11 vCPU-hours."]}}